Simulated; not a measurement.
{"formula": "TiMnPd4", "space_group": "C2/m", "property": "orbital make-up of the electronic states", "method": {"name": "r²SCAN, with Löwdin's projections of the states", "program": "our DFT code", "known_error": "In our tests on 61 crystals, our DFT code and VASP agreed within 0.05 eV on a centre and 1 point on a share nine times in ten, but another choice of orbitals often changes a share by 10 to 60% of itself, and typically moves a centre by 0.1 eV, or by 0.3 for an early metal's d and 0.7 for a metal's p."}, "notes": ["Our DFT code projects the states on free atoms' orbitals, made orthogonal by Löwdin's method, and our own script averages over energy, so counts and shares are approximate.", "A shell's centre is the mean energy of the middle 80% of its filled states, over all its element's atoms, and its marks are the means around their 10% and 90% points. Its count includes its share of the bonds, so a formally empty shell has one too.", "Energies are from the Fermi level, and states are counted down to −12 eV, or −17 for Ti 3d. A shell may have gaps between its marks, so its centre is a mean and needn't be a level. Weight in a distant band can pull a mark far out, and the centre too.", "Densities of states are of both spins, and are converged to about 5%, except beside narrow peaks and in dips. Those at the Fermi level are averaged over about 0.1 eV, so beside a steep edge they take in its tail.", "The rest of the states lies in shells that aren't named, such as most elements' outer s, or in no orbital, as between the atoms. Most metals' empty p shells aren't projected on, so their neighbours' counts and shares take in part of that weight.", "The remaining notes are on the crystal's structure and ground state.", "r²SCAN can give a metal moments that are too large, or that the real one lacks, and can choose the wrong order."], "values": {"filled_shells": {"Ti 3d": {"electrons_per_atom": 2.7, "centre_eV": -2.48, "lower_mark_eV": -4.8, "upper_mark_eV": -0.3}, "Mn 3d": {"electrons_per_atom": 5.4, "centre_eV": -3.13, "lower_mark_eV": -4.9, "upper_mark_eV": -1.3}, "Pd 4d": {"electrons_per_atom": 9.3, "centre_eV": -3.15, "lower_mark_eV": -4.9, "upper_mark_eV": -1.3}}, "states_at_the_fermi_level_per_eV_per_atom": 0.47, "mean_states_per_eV_per_atom_in_ranges_from_the_fermi_level": {"−1.5 to 0 eV": 0.88, "−0.3 to 0 eV": 0.5, "0 to 0.3 eV": 0.49, "0 to 1.5 eV": 0.75}, "shares_at_the_fermi_level_percent": {"Ti 3d": 33, "Pd 4d": 27, "Mn 3d": 10, "the rest": 29}, "states_at_the_fermi_level_per_eV_per_atom_of_its_element": {"Ti 3d": 0.94, "Mn 3d": 0.28, "Pd 4d": 0.19}}, "structure": {"cell": {"a": 9.138, "b": 3.562, "c": 5.824, "beta": 108.89}, "sites": [["Ti", "2a", 0, 0, 0], ["Mn", "2c", 0, 0, 0.5], ["Pd", "4i", 0.3418, 0, 0.167], ["Pd", "4i", 0.3401, 0, 0.6732]], "relaxed_in": "r²SCAN", "starting_structure": "a calculated one from the Alexandria database"}, "ground_state": {"method": "r²SCAN", "program": "our DFT code", "energy_above_hull_meV_per_atom": 88, "magnetic_order": "antiferromagnetic"}, "notes_on_the_results": {"notes": ["Within 1.5 eV of the Fermi level the density of states, per eV and atom and averaged over about 0.1 eV, is highest (1.47) at −1.30 eV. Within 1.5 eV of the Fermi level it is lowest (0.41) at +0.55 eV."]}, "run_times": {"this_property": ["Our DFT code, r²SCAN single point with density of states (12 atoms, 280 k-points, 1,728-point k-mesh for the density of states, spin-polarised): 4.1 min on 16 vCPUs (Intel Xeon)."]}}